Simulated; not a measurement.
{"step": "CHNH2* → CNH2* + H*", "face": "CoSi(100)", "about": "Part of a network of reactions for the thermal atomic layer deposition of CoSi on itself. The slab was cut from the crystal at rev-vdW-DF2's lattice (a = 4.419 Å), and is 7.5 Å thick, with its lowest 50% of atoms held and Co and Si outermost. In rev-vdW-DF2 it had the lowest surface energy, by only 1 to 3%, of 29 endings of 6 low-index faces that aren't polar, each in its smallest cell, at chemical potentials midway between those of the film's equilibria with its two neighbouring solids. In rev-vdW-DF2's tests of this slab with Cl, CO and an adatom, a finer k-mesh than the energies' moved an energy of adsorption by up to 0.008 eV (0.5%), a wider cell (where the site was the same) by 0.005 eV (0.3%), and more held layers by 0.01 eV (0.7%), where the percentages are of those energies' mean size. The clean slab has no moment in rev-vdW-DF2, but r²SCAN+rVV10 has a magnetic state that is 20 meV an atom lower, which isn't used.", "method": "Plane-wave PAW DFT in our DFT code. rev-vdW-DF2 made the structures and vibrations, from starts that learned potentials proposed, and r²SCAN+rVV10, optB88-vdW and RPBE are single points on those structures. optB88-vdW is close kin to rev-vdW-DF2, so their agreement shows little, and RPBE has no dispersion, so it binds large fragments too weakly. A star marks what is adsorbed. Each fragment is alone in its cell on a clean face, where a film that grows is crowded and rough. Energies are electronic, with no zero-point energy unless they say so. The slab is Co48Si48, with its lowest 48 atoms held, in a cell of 1.17 nm² by 25 Å, with a dipole correction. Its k-mesh is 2×2 shifted for structures and 3×3 for energies, which are extrapolated from a Gaussian smearing of 0.2 eV. Each energy had a search for lower electronic states. rev-vdW-DF2's also tested for a magnet, and the other methods have spin only where it found one. Wavenumbers are with the slab held still, so by the reduced mass the stretch of a bond to one of its atoms is too low, by up to about half where that atom is much the lighter. Reactants and products are each at their lowest found, and apart, from runs that aren't among those timed here. Atoms count as bonded within 1.22 times the sum of their covalent radii plus 0.1 Å, and hollows of different stacking aren't told apart.", "search": "The learned potential PET-MAD began 18 scans and 40 guesses with the bonds half made, and refined the lowest, which it also tried at 24 other places. Another learned potential climbed from 32 copies of the lowest tops. DFT tried 3 of the lowest paths, and a lower one may exist. Moves between sites and conformers are taken to be faster than the step. One calculator jumped between all these structures, which is the likely cause of any warning on its trajectory's energy.", "known_errors": ["Against 15 barriers of small molecules on Ru, Rh, Ir and NiAl, derived from measurements (three are those of functionals that match molecular beams, one of them RPBE), the mean absolute error was 0.41 eV (46% of the mean size) in rev-vdW-DF2, 0.50 (55%) in r²SCAN+rVV10, 0.35 (39%) in optB88-vdW and 0.16 (18%) in RPBE. On average rev-vdW-DF2 put the 7 from the gas 0.56 eV (77%) too low, the 5 splittings on the surface 0.29 eV (31%) too low and the 3 recombinations 0.28 eV (22%) too high. In rev-vdW-DF2, 29 differences between them of over 0.2 eV (0.87 on average) were 58% off, and 86% had the right sign. So rev-vdW-DF2 missed our pass mark (0.2 eV and 25%, with differences under 50% off and 85% right in sign). RPBE met it. Trends between faces are barely tested. No measured case had a halogen, a precursor or a large ligand, or was on Mo or a silicide.", "A random 162 steps were searched again on PET-MAD alone, about three times as hard and from another seed. In rev-vdW-DF2 its top was over 0.1 eV lower (about 14% of a typical barrier) in 24, and that much higher in 11. Only 10 of the lower ones were converged saddles that lead to the products, and those were at most 0.5 eV lower.", "As a test of the program alone, VASP made r²SCAN+rVV10 single points on the same structures for 1099 steps of smaller fragments without spin. Its barriers differed from our DFT code's by a mean 0.004 eV (0.6% of their mean size), and by at most 0.03."], "outcome": "The top is a saddle that was converged on DFT's forces, with a negative curvature along its mode. DFT relaxations from its two sides gave the structures before and after it. Those could stop at 0.05 eV/Å, so either may be a shelf and no true minimum.", "top_above_the_reactants_eV": {"rev-vdW-DF2": 0.91, "r²SCAN+rVV10": 0.98, "optB88-vdW": 0.93, "RPBE": 0.86, "range": "0.12 eV, 13% of their mean size (0.07 eV without RPBE)"}, "reaction_energy_eV": {"rev-vdW-DF2": 0.68, "r²SCAN+rVV10": 0.79, "optB88-vdW": 0.65, "RPBE": 0.58, "range": "0.21 eV, 31% of their mean size (0.14 eV without RPBE)", "signs": "agree"}, "rates": {"about": "By transition-state theory, at kT/h over the highest in free energy of the top and the two sides, with no tunnelling, diffusion or count of equivalent paths. Where two fragments meet, a constant is per site, and is to be multiplied by both coverages. The adsorbate's atoms vibrate harmonically on a rigid slab, with imaginary modes and those under 50 cm⁻¹ raised to that, which understates the entropy of what is loosely bound.", "°C": [200, 300, 400], "forward": {"rev-vdW-DF2_zero_point_change_to_the_top_eV": -0.16, "rev-vdW-DF2_prefactor_over_the_top_at_300_°C_per_s": "2.9e+13", "log10_rate_constant_per_s": {"rev-vdW-DF2": [5.3, 6.8, 7.9], "r²SCAN+rVV10": [4.6, 6.2, 7.4], "optB88-vdW": [5.1, 6.6, 7.7], "RPBE": [5.9, 7.3, 8.3], "range": [1.3, 1.1, 0.9], "range_without_RPBE": [0.7, 0.6, 0.5]}}, "backward": {"rev-vdW-DF2_zero_point_change_to_the_top_eV": -0.01, "rev-vdW-DF2_prefactor_over_the_top_at_300_°C_per_s": "6.4e+12", "log10_rate_constant_per_s": {"rev-vdW-DF2": [10.4, 10.9, 11.2], "r²SCAN+rVV10": [10.9, 11.3, 11.5], "optB88-vdW": [9.9, 10.5, 10.8], "RPBE": [10.0, 10.5, 10.9], "range": [1.0, 0.8, 0.7], "range_without_RPBE": [1.0, 0.8, 0.7]}}}, "in_rev-vdW-DF2": {"apart": {"CHNH2*": "C to 1 Co and 1 Si; N to 1 Co", "CNH2*": "C to 1 Co and 1 Si", "H*": "H to 1 Co and 1 Si"}, "along_the_path": {"before": {"eV_against_the_top_on_the_structures_mesh": -0.32, "parting_C1–H2_Å": 1.1, "bonded": "C to 1 Co and 1 Si"}, "top": {"eV_against_the_top_on_the_structures_mesh": 0.0, "parting_C1–H2_Å": 1.52, "bonded": "C to 1 Co and 1 Si; H to 1 Co"}, "after": {"eV_against_the_top_on_the_structures_mesh": -0.23, "parting_C1–H2_Å": 2.21, "bonded": "C to 1 Co and 1 Si; H to 1 Co"}}, "at_the_top": {"bonds_to_the_slab_Å": {"C1–Co(s)": [1.85], "C1–Si(s)": [1.88], "H2–Co(s)": [1.52]}, "own_bonds_Å": {"C1–N3": 1.33, "N3–H4": 1.02, "N3–H5": 1.02}, "bader_charge_e": -0.62, "bader_charges_e": {"C1": -0.23, "H2": -0.06, "N3": -1.13, "H4": 0.41, "H5": 0.4}, "work_function_eV": {"clean": 4.79, "with_it": 4.0}, "d_band_centre_of_the_bonded_atoms_when_clean_eV": -1.05, "largest_move_of_a_slab_atom_Å": 0.15, "wavenumbers_cm-1": "648i 80 187 382 436 481 511 553 643 1141 1381 1590 1935 3375 3502", "structure_Å": "C1 0.00 0.00 1.37; H2 0.17 1.50 1.54; N3 -0.43 -0.33 2.58; H4 -0.33 -1.29 2.92; H5 -1.02 0.29 3.13; Si(s) 0.94 -0.96 0.06; Co(s) -0.16 1.31 0.07"}}, "run_times": ["a search for a fragment's poses with the learned potential PET-MAD (101 atoms): 309 s on 16 vCPUs (AMD EPYC).", "a search for a step's saddles with the learned potential PET-MAD (101 atoms): 1,672 s on 16 vCPUs (AMD EPYC).", "rev-vdW-DF2 search for a saddle and its ends in our DFT code, with the learned potential PET-MAD choosing the steps (101 atoms): 1,112 s on 16 vCPUs (AMD EPYC).", "rev-vdW-DF2 relaxation of a slab in our DFT code (96 atoms): 26 s on 16 vCPUs (AMD EPYC).", "rev-vdW-DF2 single point on a slab in our DFT code, with a search for lower electronic states, 3 runs (96 to 101 atoms): 18 to 717 s each on 16 vCPUs (AMD EPYC).", "r²SCAN+rVV10 single point on a slab in our DFT code, with a search for lower electronic states, 2 runs (96 to 101 atoms): 173 to 286 s each on 16 vCPUs (AMD EPYC).", "optB88-vdW single point on a slab in our DFT code, with a search for lower electronic states, 2 runs (96 to 101 atoms): 42 to 80 s each on 16 vCPUs (AMD EPYC).", "RPBE single point on a slab in our DFT code, with a search for lower electronic states, 2 runs (96 to 101 atoms): 36 to 60 s each on 16 vCPUs (AMD EPYC).", "searches for saddles and their ends with a learned potential, and not DFT (101 atoms): 32 s on one shared H100.", "rev-vdW-DF2 force constants of an adsorbate by finite differences in our DFT code (101 atoms): 748 s on 16 vCPUs (AMD EPYC)."]}